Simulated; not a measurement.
{"formula": "TiMoTe3F", "space_group": "P3m1", "property": "effective masses", "method": {"name": "r²SCAN+rVV10 without spin–orbit coupling or phonons, as the bare bands' conductivity masses, averaged over each edge's carriers at 300 K", "program": "The DFT code and BoltzTraP2 26.3.1", "known_error": "We have no test on magnets, whose masses depend strongly on the functional."}, "notes": ["A carrier's mass is the harmonic mean over directions.", "The distance to the next band is the least at one k-point, among the states within 0.1 eV of the edge.", "A density-of-states mass is that of one band with both spins which would hold as many carriers.", "Spin–orbit coupling on its heavy atoms can change the masses markedly.", "Spin–orbit coupling splits a degenerate valence top, and can make the holes' density-of-states mass lighter.", "The moments are held in their order, which a real crystal may have lost at 300 K. Another order, even of nearly the same energy, can halve or double a heavy mass.", "Values are capped at 50 mₑ. A heavier mass is only rough, and the interpolation's noise can make it far too light.", "The remaining notes are on the crystal's structure and ground state.", "Without a U, the gap in r²SCAN+rVV10 of a compound with moments on an open d shell can be several times too narrow.", "With spin–orbit coupling a gap in r²SCAN+rVV10 is usually too narrow, so it needn't be nearer the real one than the gap without.", "r²SCAN+rVV10 can choose the wrong magnetic order, or give one to a crystal that really has none."], "caution": "Some of these results are doubtful; see the notes after them.", "structure": {"cell": {"a": 3.475, "c": 12.886}, "sites": [["Ti", "1a", 0, 0, 0], ["Mo", "1b", "1/3", "2/3", 0.4371], ["Te", "1a", 0, 0, 0.2966], ["Te", "1a", 0, 0, 0.5787], ["Te", "1b", "1/3", "2/3", 0.8548], ["F", "1b", "1/3", "2/3", 0.0824]], "relaxed_in": "r²SCAN+rVV10", "starting_structure": "a calculated one, made by putting other elements into a structure from the Materials Project or the Crystallography Open Database and relaxing it with the learned potential PET-OMat"}, "values": {"electron_mass_mₑ": 1.4, "electron_masses_by_direction_mₑ": {"in the ab plane": 0.96, "along c": "over 50"}, "electron_density_of_states_mass_mₑ": 3.0, "effective_density_of_conduction_states_at_300_K_per_cm3": 1.3e+20, "conduction_bottom_at": "M", "distance_to_the_next_conduction_band_of_its_spin_eV": 0.59, "distance_to_the_conduction_bottom_of_the_other_spin_eV": 0.13, "hole_mass_mₑ": 1.3, "hole_masses_by_direction_mₑ": {"in the ab plane": 0.83, "along c": "over 50"}, "hole_density_of_states_mass_mₑ": 2.0, "effective_density_of_valence_states_at_300_K_per_cm3": 7e+19, "valence_top_at": "Γ", "distance_to_the_next_valence_band_of_its_spin_eV": 0.0, "distance_to_the_valence_top_of_the_other_spin_eV": 0.11}, "ground_state": {"method": "r²SCAN+rVV10", "program": "dft", "energy_above_hull_meV_per_atom": 229, "magnetic_order": "ferromagnetic", "kind_of_order_is_decided_in_this_method": false}, "notes_on_the_results": {"notes": ["Electrons, whose edge lies at M: 0.96 mₑ in the ab plane and 73 along c, with a harmonic mean of 1.44. Their density-of-states mass, that of one band with both spins which would hold as many carriers as all their valleys do, is 3.00 mₑ. At the edge's own wavevector, the next band of its spin lies 0.70 eV higher. Among the states within 0.1 eV of the edge, that vertical distance falls to about 0.59 eV. The other spin's edge lies about 0.13 eV higher.", "Holes, whose edge lies at Γ: 0.83 mₑ in the ab plane and over 8100 along c, with a harmonic mean of 1.25. Their density-of-states mass, that of one band with both spins which would hold as many carriers as all their valleys do, is 1.98 mₑ. Two bands of one spin meet at the edge. The other spin's edge lies about 0.11 eV lower.", "HSE06 puts the conduction bottom at H, so the electrons' masses may differ from these.", "The gap of these bands, 0.43 eV, is well under HSE06's, 0.83, but HSE06 can overstate the gaps of such compounds, so either may be the nearer.", "The real crystal may be a metal, without these band edges.", "The remaining notes are on the crystal's structure and ground state.", "The crystal's relaxation moved far from the starting structure.", "The magnetic order is undecided, since the lowest states are too close to rank with confidence."]}, "run_times": {"this_property": ["r²SCAN+rVV10 single point with band energies, 5 runs (6 atoms, 432 k-points, spin-polarised): from 11 s (bands at 69 k-points) to 19 s (bands at 320 k-points) on 16 vCPUs, summing to 84 s.", "r²SCAN+rVV10 single point with band energies (6 atoms, 432 k-points, bands at 1 k-point, spin-polarised): 29 s on 4 vCPUs (AMD EPYC).", "BoltzTraP2, band interpolation and Boltzmann transport (6 atoms, 7 bands, 357 irreducible k-points): 24 s on 4 vCPUs (AMD EPYC).", "Together these used 26 vCPU-minutes."]}}